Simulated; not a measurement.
{"formula": "GaUBr6", "space_group": "C2/m", "property": "magnetic ground state among collinear orders", "method": {"name": "r²SCAN+rVV10", "program": "dft", "known_error": "On compounds of Ce, Yb and the actinides in our tests, it told rightly whether a magnet has a net moment or is an antiferromagnet in 29 of 41, and gave moments to 30 of 43 that have no magnetic order. Its competing phases and elements may have used any of our builds. Put on one zero, their energies agreed within 0.13 meV per atom in nine of ten, but about one magnetic run in fifty ended in another state."}, "notes": ["The moments are spins alone, and a site's is that within a sphere whose radius is about 0.4 of its atom's shortest bond.", "A label such as Br1 counts that element's sites, in the structure's order.", "The values with spin–orbit coupling rest on a further run, with no atom moved and the spins started along c. All the others leave it out. A small change in an actinide's spin doesn't show that the coupling matters little.", "A partly filled 5f shell has several states in r²SCAN, and a calculation can end in one that is up to 0.1 eV per atom above the lowest, with another gap and another ranking of the magnetic orders.", "The moments on uranium are the spins alone, without the orbital moment, which opposes the spin and is usually as large or larger. The real moments on uranium, and their order, may be quite different, or they may vanish.", "r²SCAN puts the filled 5f levels of uranium too high and the empty ones too low, so the real gap may be much wider than r²SCAN's, as it was by 1.5 to 2 eV in our tests of three dioxides."], "caution": "Some of these results are doubtful; see the notes after them.", "values": {"magnetic_order": "antiferromagnetic", "kind_of_order_is_decided_in_this_method": true, "net_moment_μB_per_formula_unit": 0.0, "site_moments_μB": {"U": [1.29, -1.29], "Br1": [0.04, -0.04], "Br2": [0.05, -0.05]}, "with_spin_orbit": {"sizes_of_spin_moments_μB": {"U": 1.16}}, "without_it_on_the_same_k_points": {"sizes_of_spin_moments_μB": {"U": 1.29}}, "list_of_orders": [{"order": "the ground state's order (spins opposed in half of the U–U pairs at 6.72 Å and none at 7.00 Å)", "energy_meV_per_magnetic_atom": -6.6}, {"order": "spins opposed in none of the U–U pairs at 6.72 Å and all at 7.00 Å", "energy_meV_per_magnetic_atom": -6.3}, {"order": "spins opposed in all of the U–U pairs at 6.72 Å and all at 7.00 Å", "energy_meV_per_magnetic_atom": -6.3}, {"order": "spins opposed in half of the U–U pairs at 6.72 Å and all at 7.00 Å", "energy_meV_per_magnetic_atom": -3.4}, {"order": "parallel spins", "energy_meV_per_magnetic_atom": 0}]}, "structure": {"cell": {"a": 7.138, "b": 11.371, "c": 6.979, "beta": 105.84}, "sites": [["Ga", "2a", 0, 0, 0], ["U", "2d", 0, 0.5, 0.5], ["Br", "4i", 0.2442, 0, 0.7196], ["Br", "8j", 0.2165, 0.3364, 0.7431]], "relaxed_in": "r²SCAN+rVV10", "starting_structure": "a calculated one from the Alexandria database"}, "ground_state": {"method": "r²SCAN+rVV10", "program": "dft", "energy_above_hull_meV_per_atom": 139}, "notes_on_the_results": {"notes": ["By their coarse meshes of k-points, the list's energies can be several meV off.", "Spins are opposed in half of the U–U pairs at 6.71 Å and in none at 6.98 Å. The spins form alternating (110) layers, 5.9 Å apart. With its spins parallel, the net moment is 1.00 μB per formula unit, which counts the spin outside the spheres too.", "This is the lowest state found from 11 collinear starts. The list's distances and energies, per U, are from rougher runs with fewer k-points, on the structure relaxed from parallel spins. With the two compared states relaxed and with the full k-points, this state lies 7.3 meV per U below parallel spins. The list leaves out further states, from −0.2 up."]}}